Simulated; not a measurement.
{"formula": "BiZnO2F", "space_group": "P4mm", "property": "Seebeck coefficient against doping and temperature", "of": {"carriers": "holes"}, "method": {"name": "Boltzmann equation at a constant relaxation time, on r²SCAN's bands with spin–orbit coupling", "program": "The DFT code and BoltzTraP2 26.3.1", "known_error": "In our only tests with gaps over 1 eV in r²SCAN, on three oxides and TiCoSb, whose gaps reach 2.2 eV, it fell short of all 14 measured coefficients, typically by a third."}, "notes": ["BoltzTraP2 interpolated the bands from 207 k-points that symmetry leaves distinct, and misses further points near the edges by about 1 meV.", "Each mass is that of one parabolic band with as many holes and the same conductivity or Seebeck coefficient.", "While one sign of carrier conducts, the coefficient depends on how the relaxation time changes with energy, and not on its length. The second set of values has scattering in proportion to the density of states, which in doped crystals missed measurements by more, nearly always falling short, and sometimes had the wrong sign.", "The highest power factor is sought among the dopings of 10¹⁷ to 10²¹ per cm³ that give the coefficient the carriers' own sign, and leave the Fermi level within 0.5 eV of the gap.", "Doping only moves the Fermi level in the static crystal's bands, which is crude at 10²¹ per cm³. Phonon drag and polarons are left out, and whether the crystal can be so doped or so heated isn't calculated.", "The remaining notes are on the crystal's structure and ground state.", "The gap of an oxide of Zn, Cd, In or tetravalent Sn in r²SCAN is often half the real one.", "With spin–orbit coupling a gap in r²SCAN is usually too narrow, so it needn't be nearer the real one than the gap without."], "caution": "Some of these results are doubtful; see the notes after them.", "structure": {"cell": {"a": 3.823, "c": 4.951}, "sites": [["Bi", "1a", 0, 0, 0], ["Zn", "1b", 0.5, 0.5, 0.3766], ["O", "2c", 0.5, 0, 0.2331], ["F", "1b", 0.5, 0.5, 0.7693]], "relaxed_in": "r²SCAN", "starting_structure": "a calculated one from the Open Quantum Materials Database"}, "values": {"net_doping_per_cm3": [1e+18, 1e+19, 1e+20, 1e+21], "seebeck_coefficient_microvolt_per_K": {"300 K": [613, 415, 217, 48], "600 K": [674, 475, 277, 90], "900 K": [706, 512, 314, 123]}, "seebeck_coefficient_with_scattering_by_density_of_states_microvolt_per_K": {"300 K": [606, 408, 211, 41], "600 K": [665, 466, 268, 78], "900 K": [663, 499, 300, 106]}, "seebeck_coefficient_by_axis_microvolt_per_K": {"a": {"300 K": [613, 415, 217, 48], "600 K": [674, 475, 277, 90], "900 K": [708, 512, 314, 123]}, "c": {"300 K": [678, 480, 283, 91], "600 K": [756, 558, 358, 153], "900 K": [-242, 580, 401, 197]}}, "conductivity_over_relaxation_time_1e18_per_ohm_m_s": {"300 K": [0.023, 0.23, 2.3, 21], "600 K": [0.022, 0.22, 2.2, 21], "900 K": [0.021, 0.21, 2.1, 20]}, "conductivity_over_relaxation_time_by_axis_1e18_per_ohm_m_s": {"a": {"300 K": [0.035, 0.35, 3.5, 32], "600 K": [0.034, 0.34, 3.3, 31], "900 K": [0.032, 0.32, 3.2, 30]}, "c": {"300 K": [1.3e-05, 0.00013, 0.0015, 0.033], "600 K": [2.3e-05, 0.00023, 0.0025, 0.04], "900 K": [7.2e-05, 0.00034, 0.0034, 0.048]}}, "undoped_seebeck_coefficient_microvolt_per_K": {"900 K": -306}, "undoped_seebeck_coefficient_with_scattering_by_density_of_states_microvolt_per_K": {"900 K": -725}, "undoped_seebeck_coefficient_by_axis_microvolt_per_K": {"a": {"900 K": -175}, "c": {"900 K": -827}}, "undoped_conductivity_over_relaxation_time_1e18_per_ohm_m_s": {"900 K": 0.0022}, "undoped_conductivity_over_relaxation_time_by_axis_1e18_per_ohm_m_s": {"a": {"900 K": 0.0026}, "c": {"900 K": 0.0013}}, "undoped_carriers_of_each_sign_per_cm3": {"900 K": 2.9e+16}, "fermi_level_below_the_valence_band_top_eV": {"300 K": [-0.13, -0.07, -0.01, 0.14], "600 K": [-0.3, -0.18, -0.06, 0.14], "900 K": [-0.49, -0.31, -0.12, 0.12]}, "conductivity_mass_in_electron_masses": {"300 K": [1.2, 1.2, 1.2, 1.3], "600 K": [1.3, 1.3, 1.3, 1.4], "900 K": [1.3, 1.3, 1.3, 1.4]}, "seebeck_mass_in_electron_masses": {"300 K": [2.5, 2.5, 2.4, 1.6], "600 K": [2.0, 2.0, 2.0, 1.6], "900 K": [1.8, 1.8, 1.8, 1.5]}, "highest_power_factor_over_relaxation_time_1e10_W_per_m_K2_s": {"300 K": 12, "600 K": 22, "900 K": 33}, "doping_at_that_power_factor_per_cm3": {"300 K": 2e+20, "600 K": 4e+20, "900 K": 5e+20}, "seebeck_coefficient_at_that_power_factor_microvolt_per_K": {"300 K": 168, "600 K": 170, "900 K": 171}, "gap_of_these_bands_eV": 1.34}, "ground_state": {"method": "r²SCAN", "program": "dft", "energy_above_hull_meV_per_atom": 27, "magnetic_order": "none"}, "notes_on_the_results": {"notes": ["The bands have a gap of 1.34 eV, against a gap of 1.54 eV without spin–orbit coupling.", "Within 0.3 eV of their top, the valence bands have maxima at M (one valley). Valleys with a barrier of under 15 meV between them count as one.", "At 900 K and light doping, the undoped crystal's own electrons and holes shrink the second set's values, which then hang on the gap.", "The undoped values hang on the gap, and the coefficient above all on the assumption that electrons and holes have the same relaxation time. At 900 K they hold only for a perfect crystal, since a real one's defects can outnumber so few carriers. At 300 and 600 K the gap is too wide for the sums to give them.", "The values without an axis are for grains of all orientations side by side. It can conduct under 5% as well along c as it does at best, so the coefficient there is of little use, and a few carriers of the other sign can set it."]}, "run_times": {"this_property": ["r²SCAN+SOC single point with band energies, 3 runs (5 atoms, 150 k-points): from 12 s (bands at 60 k-points) to 26 s (bands at 69 k-points) on 4 vCPUs (Intel Xeon), summing to 52 s.", "r²SCAN+SOC single point with band energies (5 atoms, 150 k-points, bands at 111 k-points): 10 s on 16 vCPUs (Intel Xeon).", "BoltzTraP2, band interpolation and Boltzmann transport (5 atoms, 4 bands, 207 irreducible k-points): 16 s on 4 vCPUs (AMD EPYC).", "BoltzTraP2, band interpolation and search for valleys (5 atoms, 4 bands, 207 irreducible k-points): 12 s on 4 vCPUs (AMD EPYC).", "Together these used 8.0 vCPU-minutes."]}}